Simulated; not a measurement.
{"material": "amorphous SiO₂/largely crystalline HfO₂ with an oxide layer of 75% Mo and 25% Gd", "family": "dipole layers between amorphous silica and largely crystalline hafnia", "design": {"dopant": "Mo", "codopant": "Gd", "share": 25}, "added_cations_1e14_per_cm2": {"Gd": 1.81, "Mo": 5.44}, "method": "Learned potentials made this structure. NEP89 quenched the two films, and PET-MAD relaxed them, and then, with every mass set to 25 u, melted the middle of the stack at 5000 K, held it at 3200 K for 4.5 ps, cooled it to 1400 K in 9 ps and then to 100 K, and relaxed it. r²SCAN in VASP at 420 eV (PAW, Γ point, dipole correction) then relaxed it for up to 12 steps, towards 0.12 eV/Å. Atoms tagged 0 stayed where the potentials put them, and those tagged 2 moved as one body. A threshold shift is the vacuum step of a blank, which is the same stack with a layer of HfO₂, less this stack's. The learned potential is poor for open 4f shells, so it melted Y in place of Gd, and only the DFT relaxation tells the two apart. There Gd is trivalent, with its 4f electrons held in the core, so their levels are left out of the gap. Our DFT code has no PAW file of Eu, Gd or Yb with 4f in the core, so VASP calculated these cells. The undoped ones are our DFT code's.", "check_against_measurements": "This method missed its check: for six elements, differences between mean shifts were 0.32 V off, where 0.25 was allowed and predicting no change gives 0.44. That supports a large change's direction, and not its size. The other quantities are unchecked. Measured with Gd alone, in other stacks: about −0.35 V from a cap of unknown dose, though +0.11 V without the gate's silicon overlayer (Caraveo-Frescas et al., Applied Physics Letters, 2012). No measured shift was compared for Mo.", "limits": "There is no silicon channel, gate metal or fixed charge, and the layer was put at the interface by hand. The potentials have no explicit long-range electrostatics. PET-MAD's energies favour large dipoles more than r²SCAN's do, so it probably exaggerates differences between layers. The slab's free faces can set its gap. The melt's height is fixed by an assumed volume for each oxide, which the added thickness mostly repeats.", "note": "This is one small glass. Its step scatters from glass to glass by 0.6 to 1.2 V, depending on the layer, so only the mean of many is a prediction. A state's shares are of its weight inside VASP's PAW spheres, and another division would give other shares.", "zero_of_the_shifts": "The blank only adds HfO₂ to HfO₂, which should shift nothing, yet its vacuum step lies 0.26 ± 0.05 V from that of the stack with no layer, for an unknown cause. So the zero of these shifts is unsure by about that much, and those from the blank were mostly more negative than the measured ones.", "threshold_shift_of_all_cells_V": {"mean": -0.372, "standard_error": 0.076, "cells": 127, "mean_from_the_stack_with_no_layer": -0.111}, "r2SCAN": {"vacuum_step_hafnia_less_silica_eV": 1.582, "slab_gap_eV": 2.45, "highest_filled_state_shares": {"O": 0.95, "Si": 0.0, "Hf": 0.05, "Mo": 0.0, "Gd": 0.0}, "lowest_empty_state_shares": {"O": 0.57, "Si": 0.43, "Hf": 0.0, "Mo": 0.0, "Gd": 0.0}, "threshold_shift_V": -3.102, "largest_force_left_eV_per_angstrom": 0.243, "dopants": {"Gd": {"effective_coordination_number": 6.27, "oxygen_bond_angstrom": 2.32, "share_of_its_oxygens_on_Si": 0.08, "share_of_its_oxygens_on_Hf": 0.69}, "Mo": {"effective_coordination_number": 3.92, "oxygen_bond_angstrom": 1.786, "share_of_its_oxygens_on_Si": 0.0, "share_of_its_oxygens_on_Hf": 0.36}}, "Si_O_Si_bridges": 47, "oxygens_on_one_Si": 1, "O_O_bonds": 0}, "structure_from_the_learned_potentials": {"cell_angstrom": [10.5, 10.5, 31.0], "elements": "O Si O Si O O O Si O O Si Si O O Si Si O Si O Si O O O O O O Si O O Si Si O Si O O O O O O O O O Si O Si Si Si Si O O O O O O O O Si Si O O O O Si Si O O Si O O O O Si O O Hf O Hf O O O O O O O Hf Hf O Hf O O O O O O O O O O O Hf O Hf O O O Hf Hf O Hf O Hf O O O O Hf O O O O O Hf Hf Hf O Hf O Hf O O O O O Hf Hf O Hf Hf Hf O Hf O Hf O O O O O O Mo O Mo O O O O Gd O Mo O Mo O O O Gd O O O O Mo O O Mo", "tags": "10011010111001110001011000111001110010000001100101111000100010110011111012112111111111122212211122222221211122212221212122211111222121122221112211111111111111111111111111111", "positions_angstrom": [[6.057, 1.183, 12.673], [8.084, 5.656, 6.865], [2.458, 1.23, 8.061], [0.519, 1.498, 12.211], [4.156, 6.141, 10.162], [4.621, 7.228, 5.77], [2.503, 3.039, 10.106], [8.967, 0.831, 7.449], [4.188, 7.05, 12.517], [5.868, 8.17, 10.783], [2.897, 3.27, 11.672], [7.81, 8.662, 7.066], [7.625, 8.585, 8.699], [8.403, 6.764, 10.835], [3.201, 6.278, 11.496], [6.184, 8.808, 9.407], [8.011, 5.58, 8.493], [2.859, 3.557, 6.032], [8.404, 7.239, 6.538], [8.444, 6.719, 12.471], [5.014, 1.647, 7.507], [9.432, 7.927, 12.989], [9.788, 2.585, 12.27], [6.356, 9.006, 6.434], [0.539, 3.223, 8.229], [4.599, 8.04, 8.233], [5.962, 2.409, 11.656], [9.275, 4.336, 10.423], [6.894, 6.986, 12.908], [5.016, 5.669, 6.184], [3.93, 6.607, 8.659], [8.001, 10.085, 13.105], [1.238, 7.384, 9.521], [2.667, 4.852, 12.004], [9.648, 1.973, 6.5], [4.716, 5.544, 7.762], [0.849, 0.862, 10.728], [10.43, 6.488, 9.217], [6.643, 5.344, 6.1], [5.637, 10.237, 9.023], [2.336, 6.854, 8.417], [2.965, 3.714, 7.643], [6.07, 1.26, 8.654], [7.24, 3.389, 11.895], [5.607, 7.832, 12.428], [10.417, 3.417, 6.711], [4.815, 8.59, 6.704], [9.412, 9.544, 12.613], [9.85, 0.458, 8.744], [9.487, 9.548, 10.966], [8.41, 7.85, 21.915], [1.902, 2.313, 12.555], [1.904, 7.147, 10.996], [3.967, 4.629, 5.437], [7.546, 1.38, 8.007], [0.984, 8.976, 9.309], [6.507, 10.442, 13.64], [3.644, 0.997, 6.919], [3.87, 9.921, 6.489], [9.304, 4.615, 6.48], [4.484, 3.043, 11.897], [1.226, 3.705, 5.728], [9.05, 5.782, 9.733], [8.809, 3.838, 11.916], [8.76, 9.914, 6.661], [3.258, 1.998, 5.672], [0.068, 10.182, 9.939], [5.502, 9.244, 13.136], [5.996, 2.041, 10.049], [8.911, 5.197, 12.852], [0.069, 0.148, 13.059], [2.073, 2.758, 8.596], [2.722, 4.941, 20.313], [3.214, 9.184, 23.741], [8.579, 3.752, 20.279], [8.361, 0.069, 21.662], [1.462, 8.07, 24.027], [1.387, 7.511, 21.634], [1.626, 10.482, 21.696], [10.133, 2.268, 19.909], [6.663, 7.779, 19.875], [8.391, 5.262, 21.735], [4.98, 2.545, 21.903], [3.24, 2.449, 19.9], [3.282, 1.196, 21.433], [3.328, 6.438, 21.401], [5.0, 0.032, 21.647], [10.213, 0.157, 25.13], [8.461, 4.255, 25.556], [4.96, 4.254, 25.563], [3.367, 7.736, 19.86], [8.464, 1.449, 25.505], [1.464, 9.509, 25.554], [5.026, 5.339, 21.533], [1.276, 5.165, 15.227], [1.277, 4.346, 17.896], [10.212, 9.184, 23.74], [8.461, 9.506, 25.556], [4.962, 6.697, 25.506], [3.214, 5.404, 25.132], [10.209, 1.407, 23.545], [3.214, 0.154, 25.132], [1.459, 6.698, 25.499], [8.507, 2.542, 21.947], [1.458, 1.45, 25.502], [10.253, 0.998, 21.487], [9.978, 6.494, 21.331], [5.455, 6.466, 17.8], [6.712, 0.155, 25.132], [3.215, 3.935, 23.741], [8.461, 2.819, 24.03], [10.271, 9.679, 20.435], [6.708, 3.936, 23.742], [3.214, 1.408, 23.55], [4.963, 9.505, 25.559], [1.437, 3.389, 19.815], [6.707, 6.658, 23.55], [7.946, 8.032, 17.169], [6.71, 9.186, 23.74], [1.457, 2.537, 21.824], [10.212, 6.657, 23.546], [8.461, 8.07, 24.029], [6.711, 5.404, 25.134], [1.684, 9.066, 20.151], [10.125, 6.643, 16.962], [8.324, 9.13, 20.209], [6.672, 10.341, 19.746], [4.987, 9.121, 20.184], [1.465, 4.256, 25.555], [3.214, 6.658, 23.548], [4.966, 1.448, 25.508], [6.924, 5.179, 19.73], [8.464, 6.696, 25.5], [7.655, 6.255, 18.13], [6.704, 6.428, 21.425], [10.213, 3.933, 23.74], [4.962, 8.068, 24.031], [1.464, 2.819, 24.028], [10.213, 5.404, 25.129], [9.217, 7.205, 19.544], [6.696, 1.26, 21.413], [6.869, 2.61, 19.953], [4.961, 2.817, 24.032], [6.711, 1.41, 23.548], [4.557, 3.976, 17.623], [3.266, 10.269, 19.787], [2.946, 9.814, 16.672], [2.649, 6.817, 17.086], [9.362, 3.455, 15.479], [3.177, 0.96, 17.15], [4.816, 1.169, 17.803], [4.376, 7.645, 17.089], [3.429, 2.113, 15.663], [6.456, 0.117, 15.204], [8.79, 4.352, 18.206], [4.99, 7.853, 21.886], [4.957, 3.817, 19.939], [5.087, 9.049, 18.005], [8.097, 3.559, 16.59], [8.916, 9.97, 18.292], [4.683, 3.514, 15.936], [4.182, 4.816, 14.984], [7.833, 1.946, 17.292], [1.801, 1.589, 18.028], [6.8, 0.007, 17.321], [4.888, 7.795, 15.503], [6.363, 3.085, 15.494], [7.291, 5.248, 16.44], [10.128, 9.372, 15.842], [1.189, 5.728, 16.802], [0.014, 4.795, 20.467], [0.853, 8.686, 18.287], [9.788, 8.663, 17.328]]}, "structure_after_r2SCAN": {"cell_angstrom": [10.5, 10.5, 31.0], "elements": "O Si O Si O O O Si O O Si Si O O Si Si O Si O Si O O O O O O Si O O Si Si O Si O O O O O O O O O Si O Si Si Si Si O O O O O O O O Si Si O O O O Si Si O O Si O O O O Si O O Hf O Hf O O O O O O O Hf Hf O Hf O O O O O O O O O O O Hf O Hf O O O Hf Hf O Hf O Hf O O O O Hf O O O O O Hf Hf Hf O Hf O Hf O O O O O Hf Hf O Hf Hf Hf O Hf O Hf O O O O O O Mo O Mo O O O O Gd O Mo O Mo O O O Gd O O O O Mo O O Mo", "tags": "10011010111001110001011000111001110010000001100101111000100010110011111012112111111111122212211122222221211122212221212122211111222121122221112211111111111111111111111111111", "positions_angstrom": [[6.084, 1.142, 12.426], [8.084, 5.656, 6.865], [2.458, 1.23, 8.061], [0.504, 1.511, 12.2], [4.143, 6.136, 10.159], [4.621, 7.228, 5.77], [2.503, 3.033, 10.097], [8.967, 0.831, 7.449], [4.183, 7.06, 12.502], [5.865, 8.155, 10.785], [2.88, 3.288, 11.669], [7.81, 8.662, 7.066], [7.625, 8.585, 8.699], [8.405, 6.787, 10.834], [3.191, 6.288, 11.503], [6.198, 8.818, 9.437], [8.011, 5.58, 8.493], [2.859, 3.557, 6.032], [8.404, 7.239, 6.538], [8.45, 6.742, 12.48], [5.014, 1.647, 7.507], [9.443, 7.945, 12.988], [9.765, 2.586, 12.228], [6.356, 9.006, 6.434], [0.539, 3.223, 8.229], [4.599, 8.04, 8.233], [5.953, 2.472, 11.581], [9.277, 4.345, 10.411], [6.899, 7.003, 12.911], [5.016, 5.669, 6.184], [3.93, 6.607, 8.659], [7.979, 10.091, 13.11], [1.237, 7.386, 9.522], [2.623, 4.863, 11.961], [9.648, 1.973, 6.5], [4.716, 5.544, 7.762], [0.853, 0.864, 10.72], [10.43, 6.488, 9.217], [6.643, 5.344, 6.1], [5.637, 10.237, 9.023], [2.336, 6.854, 8.417], [2.965, 3.714, 7.643], [6.07, 1.26, 8.654], [7.221, 3.449, 11.858], [5.6, 7.834, 12.448], [10.417, 3.417, 6.711], [4.815, 8.59, 6.704], [9.401, 9.564, 12.648], [9.85, 0.458, 8.744], [9.484, 9.564, 10.984], [7.87, 8.248, 21.745], [1.882, 2.328, 12.527], [1.905, 7.168, 10.99], [3.967, 4.629, 5.437], [7.546, 1.38, 8.007], [0.984, 8.976, 9.309], [6.46, 10.506, 13.535], [3.644, 0.997, 6.919], [3.87, 9.921, 6.489], [9.304, 4.615, 6.48], [4.472, 3.076, 11.865], [1.226, 3.705, 5.728], [9.046, 5.795, 9.743], [8.801, 3.858, 11.912], [8.76, 9.914, 6.661], [3.258, 1.998, 5.672], [0.063, 10.18, 9.948], [5.483, 9.275, 13.074], [5.977, 2.145, 9.969], [8.923, 5.22, 12.825], [0.065, 0.172, 13.054], [2.073, 2.758, 8.596], [2.175, 5.353, 20.217], [2.665, 9.57, 23.566], [8.02, 4.154, 20.165], [7.839, 0.469, 21.484], [0.913, 8.456, 23.852], [0.843, 7.92, 21.477], [1.083, 10.903, 21.52], [9.617, 2.676, 19.768], [6.167, 8.129, 19.695], [7.846, 5.672, 21.598], [4.399, 2.931, 21.692], [2.576, 2.788, 19.645], [2.748, 1.581, 21.239], [2.803, 6.862, 21.261], [4.478, 0.426, 21.46], [9.664, 0.543, 24.955], [7.912, 4.641, 25.381], [4.411, 4.64, 25.388], [2.838, 8.123, 19.714], [7.915, 1.835, 25.33], [0.915, 9.895, 25.378], [4.472, 5.745, 21.336], [0.932, 5.276, 15.052], [0.833, 4.593, 17.784], [9.663, 9.571, 23.565], [7.912, 9.893, 25.381], [4.413, 7.084, 25.331], [2.665, 5.79, 24.957], [9.66, 1.794, 23.37], [2.665, 0.54, 24.957], [0.91, 7.085, 25.324], [7.961, 2.933, 21.784], [0.909, 1.836, 25.327], [9.712, 1.389, 21.327], [9.425, 6.909, 21.2], [4.887, 6.783, 17.772], [6.163, 0.541, 24.957], [2.666, 4.321, 23.566], [7.912, 3.205, 23.855], [9.752, 10.089, 20.256], [6.159, 4.322, 23.567], [2.665, 1.794, 23.375], [4.414, 9.892, 25.384], [0.868, 3.867, 19.81], [6.158, 7.044, 23.375], [7.536, 8.229, 16.94], [6.161, 9.572, 23.565], [0.919, 2.956, 21.699], [9.663, 7.043, 23.37], [7.912, 8.456, 23.854], [6.162, 5.79, 24.959], [1.162, 9.457, 20.006], [9.841, 6.933, 16.694], [7.821, 9.51, 20.062], [6.168, 10.702, 19.599], [4.461, 9.495, 20.014], [0.916, 4.643, 25.38], [2.664, 7.044, 23.373], [4.417, 1.835, 25.333], [6.395, 5.523, 19.633], [7.914, 7.082, 25.325], [7.035, 6.62, 18.043], [6.154, 6.806, 21.279], [9.664, 4.319, 23.566], [4.413, 8.454, 23.856], [0.915, 3.205, 23.853], [9.664, 5.791, 24.954], [8.701, 7.582, 19.37], [6.156, 1.638, 21.25], [6.333, 2.983, 19.794], [4.412, 3.204, 23.857], [6.162, 1.796, 23.373], [4.011, 4.216, 17.297], [2.761, 10.619, 19.666], [2.758, 9.78, 16.19], [2.273, 7.042, 16.839], [8.912, 3.873, 15.395], [2.832, 1.018, 16.566], [4.312, 1.409, 17.461], [3.946, 7.99, 16.873], [3.122, 2.267, 15.15], [6.269, 0.363, 15.043], [8.299, 4.796, 18.102], [4.469, 8.249, 21.714], [4.366, 4.197, 19.722], [4.672, 9.356, 17.859], [7.648, 3.937, 16.526], [8.426, 10.204, 18.123], [4.278, 3.719, 15.637], [3.831, 4.996, 14.613], [7.407, 2.322, 17.221], [1.424, 1.456, 17.404], [6.41, 0.332, 17.211], [4.691, 7.962, 15.362], [5.996, 3.33, 15.317], [6.68, 5.536, 16.376], [9.683, 9.624, 15.69], [0.83, 5.925, 16.607], [-0.562, 5.221, 20.353], [0.386, 8.988, 18.15], [9.338, 8.886, 17.173]]}, "run_times": ["melt and quench of 2 cells with the learned potential PET-MAD, 64 runs (173 atoms): 2,677 to 6,083 s each on 4 vCPUs (AMD EPYC, Intel Xeon).", "r²SCAN relaxation in VASP, 128 runs (173 atoms): 1,698 to 10,120 s each on 16 vCPUs (AMD EPYC, Intel Xeon).", "HSE06 single point in VASP, 4 runs (173 atoms): 1,449 to 2,208 s each on 16 vCPUs (AMD EPYC, Intel Xeon)."]}